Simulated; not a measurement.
{"formula": "Ag2HgGeTeSe3", "space_group": "Cm", "property": "Bader charges", "method": {"name": "r²SCAN+rVV10, with Bader's analysis of the density", "program": "our DFT code", "known_error": "In our tests on over 100 crystals, our DFT code's and VASP's mean charges of an element differed by 0.01 e in the median, and by about 0.3 e at most, in perchlorates, where our DFT code's match a calculation with all the electrons."}, "notes": ["A Bader charge is not an oxidation state: in a salt it's usually smaller, and in an alloy it also counts how the atoms share the space.", "Our own script averages the atoms' charges, and gives any maximum of the density on a bond between two like atoms of a non-metal or metalloid to those atoms.", "Electrons between the atoms, as in an electride, count as an atom's unless the density has a maximum there.", "The values leave out spin–orbit coupling.", "The remaining notes are on the crystal's structure and ground state.", "r²SCAN+rVV10 puts Cu's and Ag's filled d levels too high, so such a compound's gap is typically 0.6 to 1.1 eV too narrow, and can close."], "caution": "The crystal's structure or ground state is in some doubt; see the notes after the results.", "structure": {"cell": {"a": 8.577, "b": 8.35, "c": 7.338, "beta": 124.36}, "sites": [["Ag", "4b", 0, 0.222, 0], ["Hg", "2a", 0.4379, 0, 0.4846], ["Ge", "2a", 0.9497, 0, 0.4817], ["Te", "2a", 0.3162, 0, 0.7622], ["Se", "2a", 0.829, 0, 0.7021], ["Se", "4b", 0.3602, 0.2722, 0.2444]], "relaxed_in": "r²SCAN+rVV10", "starting_structure": "a calculated one from the Open Quantum Materials Database"}, "values": {"mean_charges_e": {"Ag": 0.28, "Hg": 0.36, "Ge": 0.88, "Te": -0.18, "Se": -0.54}, "mean_basin_volumes_Å3": {"Ag": 23.3, "Hg": 27.6, "Ge": 17.4, "Te": 36.2, "Se": 29.7}}, "ground_state": {"method": "r²SCAN+rVV10", "program": "our DFT code", "energy_above_hull_meV_per_atom": 30, "magnetic_order": "none"}, "notes_on_the_results": {"notes": ["The remaining notes are on the crystal's structure and ground state.", "The crystal's relaxation moved far from the starting structure."]}, "run_times": {"this_property": ["Our DFT code, r²SCAN+rVV10 single point with Bader charges (8 atoms, 384 k-points): 19 s on 16 vCPUs (AMD EPYC)."]}}